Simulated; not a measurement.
{"material": "amorphous SiO₂/largely crystalline HfO₂ with an oxide layer of 75% Ti and 25% V", "family": "dipole layers between amorphous silica and largely crystalline hafnia", "design": {"dopant": "V", "codopant": "Ti", "share": 75}, "added_cations_1e14_per_cm2": {"Ti": 5.44, "V": 1.81}, "method": "Learned potentials made this structure. NEP89 quenched the two films, and PET-MAD relaxed them, and then, with every mass set to 25 u, melted the middle of the stack at 5000 K, held it at 3200 K for 4.5 ps, cooled it to 1400 K in 9 ps and then to 100 K, and relaxed it. r²SCAN at 500 eV (PAW, Γ point, dipole correction) then relaxed it for up to 12 steps, towards 0.12 eV/Å. Atoms tagged 0 stayed where the potentials put them, and those tagged 2 moved as one body. The undoped stacks' and crystalline oxides' values were calculated beforehand in the DFT code, with the same PAW files. A threshold shift is the vacuum step of a blank, which is the same stack with a layer of HfO₂, less this stack's.", "check_against_measurements": "This method missed its check: for six elements, differences between mean shifts were 0.32 V off, where 0.25 was allowed and predicting no change gives 0.44. That supports a large change's direction, and not its size. The other quantities are unchecked. Measured with Ti alone, in other stacks: about +0.25 V for 1 nm of its oxide (Maeng et al., Applied Physics Letters 96, 082905, 2010). No measured shift was compared for V.", "limits": "There is no silicon channel, gate metal or fixed charge, and the layer was put at the interface by hand. The potentials have no explicit long-range electrostatics. PET-MAD's energies favour large dipoles more than r²SCAN's do, so it probably exaggerates differences between layers. The slab's free faces can set its gap. The melt's height is fixed by an assumed volume for each oxide, which the added thickness mostly repeats.", "note": "This is one small glass. Its step scatters from glass to glass by 0.6 to 1.2 V, depending on the layer, so only the mean of many is a prediction. A state's shares are as the DFT code divides it among the atoms, and another division would give other shares.", "zero_of_the_shifts": "The blank only adds HfO₂ to HfO₂, which should shift nothing, yet its vacuum step lies 0.26 ± 0.05 V from that of the stack with no layer, for an unknown cause. So the zero of these shifts is unsure by about that much, and those from the blank were mostly more negative than the measured ones. This layer's mean shift is negative from the blank and positive from the stack with no layer, so the calculation doesn't show which way it moves a threshold.", "threshold_shift_of_all_cells_V": {"mean": -0.18, "standard_error": 0.066, "cells": 126, "mean_from_the_stack_with_no_layer": 0.095}, "r2SCAN": {"vacuum_step_hafnia_less_silica_eV": -0.615, "slab_gap_eV": 2.126, "highest_filled_state_shares": {"Si": 0.0, "O": 0.96, "Hf": 0.04, "V": 0.0, "Ti": 0.0}, "lowest_empty_state_shares": {"Si": 0.0, "O": 0.29, "Hf": 0.05, "V": 0.63, "Ti": 0.03}, "threshold_shift_V": -1.477, "largest_force_left_eV_per_angstrom": 0.097, "dopants": {"Ti": {"effective_coordination_number": 3.9, "oxygen_bond_angstrom": 1.843, "share_of_its_oxygens_on_Si": 0.33, "share_of_its_oxygens_on_Hf": 0.57}, "V": {"effective_coordination_number": 3.79, "oxygen_bond_angstrom": 1.722, "share_of_its_oxygens_on_Si": 0.12, "share_of_its_oxygens_on_Hf": 0.75}}, "Si_O_Si_bridges": 42, "oxygens_on_one_Si": 12, "O_O_bonds": 0}, "structure_from_the_learned_potentials": {"cell_angstrom": [10.5, 10.5, 29.0], "elements": "Si O Si Si Si O O O O Si O O Si O O O O O Si O O Si O O Si Si O Si O Si O O O O Si O O Si O Si O O O Si Si O Si Si Si O Si O O O Si O O O O O O O O Si O O O O O Si O O O Hf Hf Hf Hf Hf Hf O Hf O Hf O O O O O Hf Hf O O O O Hf O O O Hf O O O O O Hf O O O O Hf Hf Hf Hf O O O O O O O O Hf O Hf O O O Hf O O O O Hf O O O O Hf O Hf O O Hf O O O O O O O V O Ti O O Ti O O O Ti Ti V O Ti Ti O O O O", "tags": "1111011000111011111000110010011000100100011110010011110001100100001101111212212111112121222112222111121212112122121122111121122111221122222212221111111111111111111111111", "positions_angstrom": [[8.786, 8.774, 11.955], [8.896, 10.307, 12.482], [5.928, 7.909, 11.667], [2.181, 7.06, 9.381], [8.864, 7.868, 6.298], [9.481, 2.284, 12.183], [1.215, 5.808, 9.783], [5.533, 2.681, 6.636], [7.373, 4.471, 5.996], [2.384, 2.802, 8.851], [3.71, 9.742, 15.198], [9.282, 3.825, 10.138], [4.454, 4.242, 11.491], [10.433, 10.126, 8.527], [3.372, 9.818, 9.918], [8.891, 1.225, 9.765], [8.815, 8.482, 10.332], [3.307, 1.723, 9.54], [7.837, 7.56, 9.387], [9.747, 3.645, 5.347], [7.304, 3.575, 8.44], [9.928, 2.061, 5.727], [4.76, 4.334, 13.129], [2.283, 9.544, 12.611], [4.35, 5.27, 8.756], [6.373, 3.944, 7.146], [2.379, 7.757, 10.832], [0.784, 9.171, 7.514], [3.167, 4.187, 8.636], [9.388, 6.563, 15.988], [0.591, 4.717, 12.262], [6.188, 0.344, 5.617], [8.029, 0.079, 7.462], [1.421, 7.861, 8.2], [1.412, 4.6, 10.859], [2.064, 2.247, 7.388], [4.922, 0.519, 7.97], [5.934, 1.756, 11.506], [10.311, 8.581, 6.378], [8.949, 4.845, 6.128], [3.718, 6.763, 8.835], [10.089, 8.043, 12.591], [6.809, 8.542, 19.396], [8.504, 4.581, 8.968], [4.347, 0.522, 9.459], [1.906, 10.106, 6.831], [2.13, 1.106, 6.255], [8.734, 2.462, 10.788], [5.07, 1.144, 6.47], [5.334, 5.141, 7.487], [3.208, 9.046, 11.333], [4.727, 8.985, 11.876], [5.642, 0.572, 10.442], [8.034, 5.974, 9.6], [7.746, 10.481, 5.857], [3.649, 1.097, 5.671], [9.071, 6.394, 5.623], [5.137, 4.956, 10.181], [4.633, 2.677, 11.328], [9.815, 1.931, 7.356], [0.899, 1.515, 5.256], [6.134, 1.416, 13.06], [9.45, 4.824, 7.686], [9.256, 0.728, 8.295], [8.181, 7.773, 7.783], [7.981, 8.925, 5.417], [7.906, 3.53, 16.681], [7.172, 2.663, 11.051], [8.751, 1.072, 5.14], [9.546, 1.079, 13.256], [6.343, 7.807, 10.065], [1.284, 3.206, 9.992], [9.634, 5.817, 17.413], [7.054, 9.103, 23.431], [5.192, 7.516, 18.712], [8.804, 6.519, 22.332], [5.301, 1.267, 22.33], [3.13, 4.787, 19.635], [5.302, 6.516, 22.334], [3.767, 8.676, 19.372], [5.316, 2.261, 17.7], [5.246, 0.887, 20.17], [3.467, 0.048, 19.749], [6.002, 3.59, 19.023], [1.8, 10.398, 23.801], [9.175, 4.016, 19.567], [0.057, 5.11, 21.853], [2.149, 1.644, 15.968], [0.053, 9.105, 23.432], [1.802, 6.517, 22.337], [0.049, 10.359, 21.848], [1.687, 10.368, 17.966], [2.298, 7.479, 16.722], [3.55, 10.354, 21.846], [0.053, 3.853, 23.434], [7.054, 2.38, 22.042], [1.8, 2.704, 23.858], [5.399, 6.108, 20.224], [6.444, 5.196, 16.23], [7.977, 6.124, 15.356], [8.771, 6.485, 20.093], [8.804, 7.954, 23.859], [4.812, 6.158, 15.334], [5.302, 10.395, 23.803], [7.333, 0.056, 19.593], [0.054, 7.636, 22.042], [1.341, 3.872, 19.979], [1.72, 5.118, 17.874], [8.8, 10.396, 23.807], [0.158, 5.593, 19.31], [8.804, 1.268, 22.332], [3.553, 9.103, 23.43], [8.593, 7.831, 18.511], [1.802, 7.957, 23.86], [3.617, 1.894, 13.841], [5.176, 3.586, 16.12], [7.054, 10.353, 21.846], [3.552, 7.629, 22.045], [6.948, 6.14, 18.015], [8.95, 9.708, 18.719], [0.207, 7.686, 18.762], [0.855, 8.731, 17.196], [0.052, 2.387, 22.039], [2.366, 0.433, 14.254], [1.958, 6.283, 20.194], [7.053, 7.63, 22.043], [8.799, 5.145, 23.804], [7.226, 4.926, 19.742], [8.774, 1.369, 20.253], [0.496, 2.25, 17.866], [5.302, 2.703, 23.856], [3.549, 5.102, 21.85], [10.461, 2.404, 19.806], [4.17, 5.751, 17.987], [7.05, 5.104, 21.848], [3.552, 2.38, 22.043], [5.3, 5.145, 23.806], [3.551, 3.852, 23.434], [8.804, 2.704, 23.86], [1.8, 1.269, 22.328], [1.054, 9.213, 15.051], [5.303, 7.954, 23.857], [7.053, 3.851, 23.432], [1.802, 5.146, 23.813], [2.927, 4.748, 11.455], [7.316, 8.256, 12.443], [6.712, 0.871, 17.947], [0.095, 6.555, 14.833], [3.28, 2.804, 18.346], [2.365, 6.846, 13.474], [2.048, 1.622, 17.6], [4.054, 0.534, 17.746], [5.243, 2.412, 14.356], [10.023, 3.964, 14.803], [2.432, 4.837, 14.979], [2.837, 5.79, 16.663], [7.099, 3.753, 14.319], [5.583, 8.474, 16.953], [0.574, 0.97, 13.652], [4.946, 10.051, 16.389], [0.841, 4.989, 14.065], [8.456, 3.192, 15.131], [9.384, 8.136, 16.508], [4.064, 5.978, 13.72], [1.094, 8.136, 13.613], [5.601, 1.184, 15.675], [1.773, 1.192, 20.193], [8.708, 1.519, 14.619], [5.21, 6.674, 12.452]]}, "structure_after_r2SCAN": {"cell_angstrom": [10.5, 10.5, 29.0], "elements": "Si O Si Si Si O O O O Si O O Si O O O O O Si O O Si O O Si Si O Si O Si O O O O Si O O Si O Si O O O Si Si O Si Si Si O Si O O O Si O O O O O O O O Si O O O O O Si O O O Hf Hf Hf Hf Hf Hf O Hf O Hf O O O O O Hf Hf O O O O Hf O O O Hf O O O O O Hf O O O O Hf Hf Hf Hf O O O O O O O O Hf O Hf O O O Hf O O O O Hf O O O O Hf O Hf O O Hf O O O O O O O V O Ti O O Ti O O O Ti Ti V O Ti Ti O O O O", "tags": "1111011000111011111000110010011000100100011110010011110001100100001101111212212111112121222112222111121212112122121122111121122111221122222212221111111111111111111111111", "positions_angstrom": [[8.876, 8.713, 11.926], [9.074, 10.243, 12.408], [5.994, 7.903, 11.65], [2.182, 7.046, 9.364], [8.864, 7.868, 6.298], [9.523, 2.249, 12.172], [1.238, 5.78, 9.753], [5.533, 2.681, 6.636], [7.373, 4.471, 5.996], [2.384, 2.802, 8.851], [3.836, 9.532, 15.056], [9.304, 3.817, 10.126], [4.484, 4.173, 11.453], [10.433, 10.126, 8.527], [3.381, 9.797, 9.909], [8.893, 1.218, 9.763], [8.885, 8.431, 10.306], [3.303, 1.71, 9.535], [7.869, 7.546, 9.38], [9.747, 3.645, 5.347], [7.304, 3.575, 8.44], [9.928, 2.061, 5.727], [4.85, 4.277, 13.062], [2.313, 9.483, 12.57], [4.35, 5.27, 8.756], [6.373, 3.944, 7.146], [2.391, 7.72, 10.819], [0.784, 9.171, 7.514], [3.167, 4.187, 8.636], [9.516, 6.358, 15.885], [0.587, 4.721, 12.203], [6.188, 0.344, 5.617], [8.029, 0.079, 7.462], [1.421, 7.861, 8.2], [1.428, 4.572, 10.827], [2.064, 2.247, 7.388], [4.922, 0.519, 7.97], [5.993, 1.711, 11.454], [10.311, 8.581, 6.378], [8.949, 4.845, 6.128], [3.718, 6.763, 8.835], [10.139, 7.919, 12.563], [7.007, 8.305, 19.258], [8.507, 4.57, 8.968], [4.347, 0.508, 9.453], [1.906, 10.106, 6.831], [2.13, 1.106, 6.255], [8.765, 2.456, 10.787], [5.07, 1.144, 6.47], [5.334, 5.141, 7.487], [3.24, 8.998, 11.309], [4.756, 8.937, 11.857], [5.669, 0.532, 10.398], [8.031, 5.958, 9.601], [7.746, 10.481, 5.857], [3.649, 1.097, 5.671], [9.071, 6.394, 5.623], [5.143, 4.933, 10.163], [4.679, 2.614, 11.284], [9.815, 1.931, 7.356], [0.899, 1.515, 5.256], [6.252, 1.304, 12.975], [9.45, 4.824, 7.686], [9.256, 0.728, 8.295], [8.181, 7.773, 7.783], [7.981, 8.925, 5.417], [8.012, 3.334, 16.6], [7.201, 2.669, 11.026], [8.751, 1.072, 5.14], [9.687, 1.012, 13.199], [6.384, 7.828, 10.045], [1.272, 3.18, 9.973], [9.8, 5.593, 17.286], [7.285, 8.794, 23.294], [5.398, 7.268, 18.597], [9.035, 6.21, 22.195], [5.532, 0.958, 22.193], [3.365, 4.523, 19.524], [5.533, 6.208, 22.196], [3.964, 8.394, 19.25], [5.541, 1.997, 17.591], [5.48, 0.604, 20.028], [3.692, -0.238, 19.627], [6.215, 3.35, 18.888], [2.031, 10.089, 23.664], [9.397, 3.764, 19.424], [0.288, 4.802, 21.716], [2.391, 1.467, 15.934], [0.284, 8.797, 23.295], [2.033, 6.208, 22.2], [0.28, 10.051, 21.711], [1.915, 10.117, 17.851], [2.404, 7.277, 16.619], [3.781, 10.046, 21.709], [0.284, 3.545, 23.297], [7.284, 2.071, 21.905], [2.031, 2.395, 23.72], [5.611, 5.839, 20.089], [6.563, 5.009, 16.137], [8.113, 5.898, 15.253], [8.978, 6.209, 19.977], [9.035, 7.646, 23.722], [4.942, 5.996, 15.274], [5.533, 10.087, 23.666], [7.562, -0.199, 19.449], [0.284, 7.327, 21.905], [1.573, 3.617, 19.838], [1.896, 4.852, 17.723], [9.031, 10.088, 23.67], [0.381, 5.337, 19.171], [9.035, 0.959, 22.195], [3.784, 8.794, 23.293], [8.784, 7.566, 18.414], [2.033, 7.648, 23.724], [3.745, 1.755, 13.741], [5.313, 3.374, 16.024], [7.285, 10.044, 21.709], [3.783, 7.321, 21.908], [7.139, 5.912, 17.897], [9.19, 9.444, 18.585], [0.406, 7.42, 18.646], [0.967, 8.539, 17.111], [0.283, 2.079, 21.902], [2.484, 0.322, 14.216], [2.193, 6.016, 20.049], [7.284, 7.321, 21.906], [9.03, 4.837, 23.667], [7.45, 4.665, 19.614], [8.999, 1.101, 20.119], [0.698, 1.99, 17.775], [5.534, 2.395, 23.719], [3.78, 4.794, 21.713], [10.674, 2.172, 19.716], [4.352, 5.528, 17.862], [7.281, 4.795, 21.711], [3.782, 2.072, 21.906], [5.531, 4.836, 23.669], [3.782, 3.543, 23.297], [9.035, 2.396, 23.722], [2.031, 0.96, 22.191], [1.148, 9.104, 14.989], [5.534, 7.646, 23.72], [7.284, 3.543, 23.295], [2.033, 4.838, 23.676], [2.943, 4.651, 11.438], [7.377, 8.286, 12.418], [6.956, 0.633, 17.807], [0.227, 6.402, 14.741], [3.518, 2.558, 18.28], [2.505, 6.799, 13.423], [2.262, 1.39, 17.573], [4.271, 0.28, 17.637], [5.365, 2.247, 14.316], [10.163, 3.808, 14.751], [2.579, 4.729, 14.839], [2.992, 5.604, 16.56], [7.209, 3.592, 14.238], [5.723, 8.231, 16.812], [0.722, 0.954, 13.589], [5.092, 9.803, 16.237], [0.953, 4.838, 13.998], [8.576, 3.042, 15.049], [9.497, 7.922, 16.409], [4.184, 5.917, 13.665], [1.176, 8.024, 13.554], [5.76, 0.974, 15.574], [2.012, 0.934, 20.039], [8.833, 1.371, 14.574], [5.333, 6.634, 12.414]]}, "run_times": ["melt and quench of 2 cells with the learned potential PET-MAD, 64 runs (169 atoms): 1,965 to 6,290 s each on 4 vCPUs (AMD EPYC, Intel Xeon).", "r²SCAN relaxation, 128 runs (169 atoms): 113 to 1,026 s each on 16 vCPUs (AMD EPYC, Intel Xeon).", "HSE06 single point, 4 runs (169 atoms): 698 to 1,092 s each on 16 vCPUs (AMD EPYC, Intel Xeon)."]}